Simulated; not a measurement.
{"series": "CuH* + H* → Cu* + H2*, on the clean faces of conductors", "what_changes": "the face", "about": "These values are gathered from the members' own records, and the series may have further members that aren't given here. A pair of members is compared in the methods that have both. The methods disagree on it if two put it in opposite orders, each by more than any stated margin, and it's otherwise too close to tell if one is within that margin. Signs are counted likewise. A percentage is null where the mean size is within the margin. Agreement between methods doesn't show that they're right.", "quantities": [{"quantity": "the reaction's energy, in eV", "methods_and_checks": ["Plane-wave PAW DFT. rev-vdW-DF2 made the structures and vibrations, from starts that learned potentials proposed, and r²SCAN+rVV10, optB88-vdW and RPBE are single points on those structures. optB88-vdW is close kin to rev-vdW-DF2, so their agreement shows little, and RPBE has no dispersion, so it binds large fragments too weakly. A star marks what is adsorbed. Each fragment is alone in its cell on a clean face, where a film that grows is crowded and rough. Energies are electronic, with no zero-point energy unless they say so. Against 9 binding energies of H, O and small molecules on Ru, Rh and Ir, derived from measurements, the mean absolute error was 0.33 eV (29% of the mean size) in rev-vdW-DF2, 0.49 (43%) in r²SCAN+rVV10, 0.33 (29%) in optB88-vdW and 0.29 (25%) in RPBE. In rev-vdW-DF2, all of them were too strong. RPBE's error is mostly that of NH₃ and two alkanes, which it binds too weakly or not at all. In rev-vdW-DF2, 7 differences between them of over 0.2 eV (0.61 on average) were 25% off, and 100% had the right sign. So rev-vdW-DF2 missed our pass mark (0.2 eV and 25%, with differences under 50% off and 85% right in sign). Trends between faces are barely tested. No measured case had a halogen, a precursor or a large ligand, or was on Mo or a compound. In all 26 whole reactions that were checked against tabulated enthalpies (of metal halides, carbonyls and RuO₄), all four methods put the way from the gaseous precursor to the film too far uphill, by a mean 1.6 to 1.9 eV a molecule (47% to 57% of the mean size). Their spread doesn't show this error, and how it's shared among the steps is unknown."], "members": [{"member": "Cu(111)", "rev-vdW-DF2": 0.14, "r²SCAN+rVV10": 0.46, "optB88-vdW": 0.01, "RPBE": -0.08}, {"member": "η₂-CuAl(001)", "rev-vdW-DF2": 0.89, "r²SCAN+rVV10": 1.08, "optB88-vdW": 0.92, "RPBE": 0.79}, {"member": "θ-CuAl₂(001)", "note": "Cu* moves distant atoms of the slab by up to 0.63 Å, so its energy may include a change of the face itself.", "rev-vdW-DF2": 0.37, "r²SCAN+rVV10": 0.26, "optB88-vdW": 0.39, "RPBE": 0.39}, {"member": "θ-CuAl₂(101)", "rev-vdW-DF2": 0.31, "r²SCAN+rVV10": 0.56, "optB88-vdW": 0.26, "RPBE": 0.15}], "agreement": {"margin": 0.05, "all methods but RPBE": {"on_each_member's_sign": {"agree": 3, "disagree": 0, "too_close_to_tell": 1}, "on_each_pair's_order": {"agree": 4, "disagree": 2}}, "all methods": {"on_each_member's_sign": {"agree": 3, "disagree": 1}, "on_each_pair's_order": {"agree": 4, "disagree": 2}}, "r²SCAN+rVV10 against rev-vdW-DF2": {"on_each_member's_sign": {"agree": 4, "disagree": 0}, "on_each_pair's_order": {"agree": 4, "disagree": 2}, "mean_difference": 0.163, "mean_absolute_difference_as_percent_of_the_mean_size": 50.9, "mean_absolute_difference_in_changes_between_members_as_percent_of_their_mean_size": 58.4}, "optB88-vdW against rev-vdW-DF2": {"on_each_member's_sign": {"agree": 3, "disagree": 0, "too_close_to_tell": 1}, "on_each_pair's_order": {"agree": 6, "disagree": 0}, "mean_difference": -0.0325, "mean_absolute_difference_as_percent_of_the_mean_size": 13.5, "mean_absolute_difference_in_changes_between_members_as_percent_of_their_mean_size": 23.8}, "RPBE against rev-vdW-DF2": {"on_each_member's_sign": {"agree": 3, "disagree": 1}, "on_each_pair's_order": {"agree": 6, "disagree": 0}, "mean_difference": -0.115, "mean_absolute_difference_as_percent_of_the_mean_size": 29.2, "mean_absolute_difference_in_changes_between_members_as_percent_of_their_mean_size": 33.8}}}, {"quantity": "the barrier, as the rise from the reactants to the highest of them, the top and the products, in eV", "methods_and_checks": ["Plane-wave PAW DFT. rev-vdW-DF2 made the structures and vibrations, from starts that learned potentials proposed, and r²SCAN+rVV10, optB88-vdW and RPBE are single points on those structures. optB88-vdW is close kin to rev-vdW-DF2, so their agreement shows little, and RPBE has no dispersion, so it binds large fragments too weakly. A star marks what is adsorbed. Each fragment is alone in its cell on a clean face, where a film that grows is crowded and rough. Energies are electronic, with no zero-point energy unless they say so. Against 15 barriers of small molecules on Ru, Rh, Ir and NiAl, derived from measurements (three are those of functionals that match molecular beams, one of them RPBE), the mean absolute error was 0.41 eV (46% of the mean size) in rev-vdW-DF2, 0.50 (55%) in r²SCAN+rVV10, 0.35 (39%) in optB88-vdW and 0.16 (18%) in RPBE. On average rev-vdW-DF2 put the 7 from the gas 0.56 eV (77%) too low, the 5 splittings on the surface 0.29 eV (31%) too low and the 3 recombinations 0.28 eV (22%) too high. In rev-vdW-DF2, 29 differences between them of over 0.2 eV (0.87 on average) were 58% off, and 86% had the right sign. So rev-vdW-DF2 missed our pass mark (0.2 eV and 25%, with differences under 50% off and 85% right in sign). RPBE met it. Trends between faces are barely tested. No measured case had a halogen, a precursor or a large ligand, or was on Mo or a silicide. In all 26 whole reactions that were checked against tabulated enthalpies (of metal halides, carbonyls and RuO₄), all four methods put the way from the gaseous precursor to the film too far uphill, by a mean 1.6 to 1.9 eV a molecule (47% to 57% of the mean size). Their spread doesn't show this error, and how it's shared among the steps is unknown."], "members": [{"member": "Cu(111)", "rev-vdW-DF2": 0.72, "r²SCAN+rVV10": 0.86, "optB88-vdW": 0.71, "RPBE": 0.72}, {"member": "η₂-CuAl(001)", "note": "The minimum just before the top, with the reactants side by side, lies 0.25 eV below them apart, so the barrier from there is that much higher.", "rev-vdW-DF2": 0.89, "r²SCAN+rVV10": 1.08, "optB88-vdW": 1.01, "RPBE": 0.89}, {"member": "θ-CuAl₂(001)", "note": "Cu* moves distant atoms of the slab by up to 0.63 Å, so its energy may include a change of the face itself. The minimum just before the top, with the reactants side by side, lies 0.33 eV below them apart, so the barrier from there is that much higher.", "rev-vdW-DF2": 0.65, "r²SCAN+rVV10": 0.52, "optB88-vdW": 0.78, "RPBE": 0.72}, {"member": "θ-CuAl₂(101)", "rev-vdW-DF2": 1.02, "r²SCAN+rVV10": 1.11, "optB88-vdW": 1.07, "RPBE": 1.05}], "agreement": {"margin": 0.05, "all methods but RPBE": {"on_each_member's_sign": {"agree": 4, "disagree": 0}, "on_each_pair's_order": {"agree": 4, "disagree": 1, "too_close_to_tell": 1}}, "all methods": {"on_each_member's_sign": {"agree": 4, "disagree": 0}, "on_each_pair's_order": {"agree": 4, "disagree": 1, "too_close_to_tell": 1}}, "r²SCAN+rVV10 against rev-vdW-DF2": {"on_each_member's_sign": {"agree": 4, "disagree": 0}, "on_each_pair's_order": {"agree": 5, "disagree": 0, "too_close_to_tell": 1}, "mean_difference": 0.0725, "mean_absolute_difference_as_percent_of_the_mean_size": 16.8, "mean_absolute_difference_in_changes_between_members_as_percent_of_their_mean_size": 78.9}, "optB88-vdW against rev-vdW-DF2": {"on_each_member's_sign": {"agree": 4, "disagree": 0}, "on_each_pair's_order": {"agree": 5, "disagree": 1}, "mean_difference": 0.0725, "mean_absolute_difference_as_percent_of_the_mean_size": 9.5, "mean_absolute_difference_in_changes_between_members_as_percent_of_their_mean_size": 38.3}, "RPBE against rev-vdW-DF2": {"on_each_member's_sign": {"agree": 4, "disagree": 0}, "on_each_pair's_order": {"agree": 5, "disagree": 0, "too_close_to_tell": 1}, "mean_difference": 0.025, "mean_absolute_difference_as_percent_of_the_mean_size": 3.0, "mean_absolute_difference_in_changes_between_members_as_percent_of_their_mean_size": 18.7}}}]}